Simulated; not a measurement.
{"formula": "LaSb3", "space_group": "C2/m", "property": "electric field gradients and quadrupole couplings", "method": {"name": "r²SCAN+rVV10", "program": "dft", "known_error": "In our tests on 74 crystals, 83 quadrupole couplings of various elements lay typically 10% from the measured ones, and within 25% four times in five, though small ones can be far off."}, "notes": ["The gradients are for atoms at rest. Vzz is the tensor's principal value of largest size. A coupling is the size of eQVzz/h, for the isotope's tabulated quadrupole moment Q (Stone, IAEA, INDC(NDS)-0833, 2021). A site's number counts its element's sites in the structure's order.", "Spin–orbit coupling is left out, which can move the gradients at and beside Sb. In our tests it moved some heavy elements' by next to nothing, and Bi's in Bi₂Se₃ by over half."], "caution": "Some of these results are doubtful; see the notes after them.", "structure": {"cell": {"a": 9.962, "b": 8.477, "c": 6.032, "beta": 109.85}, "sites": [["La", "4i", 0.1743, 0, 0.3129], ["Sb", "4i", 0.486, 0, 0.7545], ["Sb", "8j", 0.1317, 0.1974, 0.777]], "relaxed_in": "r²SCAN+rVV10", "starting_structure": "a calculated one from the Alexandria database"}, "values": {"sites": {"La": {"Vzz_1e21_V_per_m2": -2.73, "asymmetry": 0.46, "isotope": "139La", "quadrupole_coupling_size_MHz": 13.6, "highest_NQR_line_MHz": 2.85}, "Sb1": {"Vzz_1e21_V_per_m2": -24.9, "asymmetry": 0.36, "Vzz_axis": "at 71° to its shortest bond (to Sb)", "isotope": "121Sb", "quadrupole_coupling_size_MHz": 327, "highest_NQR_line_MHz": 95.8}, "Sb2": {"Vzz_1e21_V_per_m2": -35.4, "asymmetry": 0.23, "Vzz_axis": "at 85° to its shortest bond (to Sb)", "isotope": "121Sb", "quadrupole_coupling_size_MHz": 465, "highest_NQR_line_MHz": 138}}}, "ground_state": {"method": "r²SCAN+rVV10", "program": "dft", "energy_above_hull_meV_per_atom": 61, "magnetic_order": "none"}, "notes_on_the_results": {"notes": ["By Löwdin's projections, Sb1's p orbital along the axis of Vzz holds 1.25 electrons, and the two across it 0.99 each on average; Sb2's p orbital along the axis of Vzz holds 1.38 electrons, and the two across it 1.02 each on average. These counts move charge from anions to cations, so they compare only between sites with like neighbours, and to about 0.03 electron. In our tests such counts followed large changes of a gradient, but not always those of about 10%.", "At La, a coarser mesh of k-points may change the gradient by up to a quarter, or by 0.04 × 10²¹ V/m² where it is small."]}, "run_times": {"this_property": ["r²SCAN+rVV10 single point with electric field gradients, 2 runs (8 atoms): 15 s (800 k-points) and 19 s (1,764 k-points) on 16 vCPUs (AMD EPYC).", "r²SCAN+rVV10 single point (8 atoms, 400 k-points): 9 s on 16 vCPUs (AMD EPYC).", "Together these used 11 vCPU-minutes."]}}